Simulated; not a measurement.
{"formula": "C24H22Na2O12P4", "space_group": "P-1", "property": "surface energy and band edges", "of": {"face": "(0 0 1)", "termination": "Na, with O at 1.20 Å beneath it as cut"}, "method": {"name": "r²SCAN+rVV10 on a slab, with HSE06 for the band edges that are marked so", "program": "dft", "known_error": "In our tests on ten faces, ionisation energies were on average 0.4 eV off in HSE06 and 0.8 in r²SCAN, and up to 1.1 and 1.7 too low (MgO), and seven faces' affinities 0.3 and 0.4 eV off on average, and up to 0.9 and 1.2; the surface energy is untested."}, "notes": ["The cut isn't flat, but goes round some atoms.", "The cut breaks 13.7 Na–O (2.30 to 2.41 Å) bonds per nm², for the two new faces together.", "The slab is bare and stoichiometric. A learned potential (PET-OMat) chose its cut and starting positions, from which r²SCAN+rVV10 relaxed it, with its middle held. A reconstruction may have been missed.", "The remaining notes are on the crystal's structure and ground state.", "The gap in r²SCAN+rVV10 is typically 20 to 30% too narrow, by our tests."], "values": {"surface_energy_J_per_m2": 0.51, "ionisation_energy_eV": 5.11, "electron_affinity_eV": 1.99, "ionisation_energy_hse06_eV": 5.49, "electron_affinity_hse06_eV": 1.71, "gap_at_face_eV": 3.12, "tensile_surface_stress_averaged_over_directions_N_per_m": -0.6, "outer_atoms_move_out_from_slab_middle_A": {"Na": -0.33}}, "structure": {"cell": {"a": 5.654, "b": 7.814, "c": 14.174, "alpha": 89.19, "beta": 84.76, "gamma": 82.56}, "sites": [["Na", "2i", 0.1978, 0.3144, 0.008], ["H", "2i", 0.005, 0.0391, 0.7223], ["H", "2i", 0.0845, 0.0117, 0.1155], ["H", "2i", 0.1321, 0.5058, 0.7733], ["H", "2i", 0.1003, 0.0989, 0.5566], ["H", "2i", 0.1819, 0.1555, 0.4254], ["H", "2i", 0.2512, 0.5833, 0.6105], ["H", "2i", 0.2792, 0.2132, 0.2588], ["H", "2i", 0.3443, 0.6438, 0.4814], ["H", "2i", 0.4608, 0.718, 0.3184], ["H", "2i", 0.4462, 0.5404, 0.889], ["H", "2i", 0.5043, 0.095, 0.8974], ["C", "2i", 0.0276, 0.4745, 0.7171], ["C", "2i", 0.0357, 0.5232, 0.4504], ["C", "2i", 0.0946, 0.5172, 0.624], ["C", "2i", 0.1729, 0.6101, 0.2605], ["C", "2i", 0.1842, -0.0033, 0.6904], ["C", "2i", 0.237, 0.6091, 0.4269], ["C", "2i", 0.2397, 0.0301, 0.5952], ["C", "2i", 0.3041, 0.6519, 0.3339], ["C", "2i", 0.357, 0.911, 0.7448], ["C", "2i", 0.361, 0.1107, 0.3945], ["C", "2i", 0.4154, 0.1443, 0.2993], ["C", "2i", 0.4695, 0.9797, 0.5505], ["P", "2i", 0.2581, 0.6625, 0.1393], ["P", "2i", 0.2977, 0.8868, 0.8703], ["O", "2i", 0.0248, 0.8736, 0.8926], ["O", "2i", 0.1057, 0.5816, 0.0772], ["O", "2i", 0.2604, 0.8582, 0.1316], ["O", "2i", 0.3339, 0.0611, 0.916], ["O", "2i", 0.4547, 0.736, 0.9058], ["O", "2i", 0.4666, 0.4114, 0.88]], "relaxed_in": "r²SCAN+rVV10", "starting_structure": "a measured one from the Crystallography Open Database", "slab": {"atoms": 128, "thickness_A": 28.2, "surface_cell": {"a": 5.65, "b": 7.81, "gamma": 82.6}}}, "ground_state": {"method": "r²SCAN+rVV10", "program": "dft", "energy_above_hull_meV_per_atom": 111, "magnetic_order": "none"}, "notes_on_the_results": {"notes": ["Another cut of this face gives 0.46 J/m²."]}, "run_times": {"this_property": ["The learned potential PET-OMat, first guess at the structure, which DFT may not use (64 atoms): 49 s on 4 vCPUs (AMD EPYC).", "The learned potential PET-OMat, screening and relaxations of candidate slabs, 4 runs: from 8.7 min (at most 128 atoms, 1 face) to 28 min (at most 200 atoms, 7 faces) on 16 vCPUs, summing to 59 min.", "r²SCAN+rVV10 relaxation in a fixed cell, 8 runs (cell with vacuum): from 48 s (128 atoms, 9 k-points, 7 steps) to 6.1 min (192 atoms, 6 k-points, 24 steps) on 16 vCPUs (Intel Xeon), summing to 24 min.", "r²SCAN+rVV10 single point, 16 runs: from 11 s (64 atoms, 24 k-points) to 4.1 min (320 atoms, 6 k-points, cell with vacuum) on 16 vCPUs, summing to 14 min.", "r²SCAN+rVV10 single point with band energies, 6 runs: from 10 s (64 atoms, 12 k-points, bands at 1 k-point) to 6.9 min (320 atoms, 6 k-points, bands at 14 k-points, cell with vacuum) on 16 vCPUs (Intel Xeon), summing to 13 min.", "HSE06 single point with band energies (64 atoms, 12 k-points, bands at 2 k-points): 30 s on 32 vCPUs (Intel Xeon).", "HSE06 single point, 4 runs (cell with vacuum): from 85 s (64 atoms, 6 k-points) to 3.6 min (192 atoms, 2 k-points) on 16 vCPUs (Intel Xeon), summing to 9.4 min.", "Together these used 32 vCPU-hours.", "These runs were for 4 cuts of its faces together."]}}